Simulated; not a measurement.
{"formula": "Y3Fe4B4C3", "space_group": "I4/mmm", "property": "Bader charges", "method": {"name": "r²SCAN, with Bader's analysis of the density", "program": "our DFT code", "known_error": "In our tests on over 100 crystals, our DFT code's and VASP's mean charges of an element differed by 0.01 e in the median, and by about 0.3 e at most, in perchlorates, where our DFT code's match a calculation with all the electrons."}, "notes": ["Sites are numbered by element in the order of the structure's list, and are given only where an element's atoms differ by 0.05 e or more.", "A Bader charge is not an oxidation state: in a salt it's usually smaller, and in an alloy it also counts how the atoms share the space.", "Our own script averages the atoms' charges, and gives any maximum of the density on a bond between two like atoms of a non-metal or metalloid to those atoms.", "Electrons between the atoms, as in an electride, count as an atom's unless the density has a maximum there.", "The remaining notes are on the crystal's structure and ground state.", "r²SCAN puts the magnetic metals Cr, Fe and Co too low in energy beside many of their compounds, so one that has been made can seem unstable, most of all where that element is among its competing phases.", "r²SCAN can give a metal moments that are too large, or that the real one lacks, and can choose the wrong order."], "values": {"mean_charges_e": {"Y": 1.87, "Fe": 0.19, "B": 0.21, "C": -2.39}, "charges_of_unlike_sites_e": {"B1": 0.24, "B2": 0.18, "C1": -2.62, "C2": -2.28}, "mean_basin_volumes_Å3": {"Y": 13.1, "Fe": 12.5, "B": 8.1, "C": 15.6}}, "structure": {"cell": {"a": 3.513, "c": 27.269}, "sites": [["Y", "2a", 0, 0, 0], ["Y", "4e", 0, 0, 0.2974], ["Fe", "8g", 0, 0.5, 0.1022], ["B", "4e", 0, 0, 0.1535], ["B", "4e", 0, 0, 0.4461], ["C", "2b", 0, 0, 0.5], ["C", "4e", 0, 0, 0.2072]], "relaxed_in": "r²SCAN", "starting_structure": "a calculated one from the Open Quantum Materials Database"}, "ground_state": {"method": "r²SCAN", "program": "our DFT code", "energy_above_hull_meV_per_atom": 59, "magnetic_order": "antiferromagnetic"}, "run_times": {"this_property": ["Our DFT code, r²SCAN single point with Bader charges (28 atoms, 256 k-points, spin-polarised): 2.2 min on 16 vCPUs (Intel Xeon)."]}}